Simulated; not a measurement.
{"formula": "EuMn2O8", "space_group": "P-3m1", "property": "plasma frequency and Fermi velocity", "method": {"name": "r²SCAN+rVV10", "program": "The DFT code and BoltzTraP2 26.3.1", "known_error": "In our tests on 28 metals, its plasma frequencies missed the measured ones by 13% in the median and were mostly too high, most of all in the magnets Fe and FeSn, at 1.7 and 2.6 times the measured."}, "notes": ["BoltzTraP2 interpolated the bands from 441 irreducible k-points. The sums over the Fermi surface are at 300 K, without spin–orbit coupling. The plasma frequency is Drude's, unscreened. All electrons are taken to have one mean free path λ, which isn't calculated. Correlations that make electrons heavier are left out.", "These are the figures of the magnetic order that is given, and can change much with that order.", "The remaining notes are on the crystal's structure and ground state.", "r²SCAN can make the volume of a compound of divalent Eu 5% too small. It also binds trivalent Eu too weakly, by about 0.6 eV for each Eu atom beyond its usual error, in our test against measurement."], "caution": "Some of these results are doubtful; see the notes after them.", "structure": {"cell": {"a": 6.033, "c": 4.902}, "sites": [["Eu", "1a", 0, 0, 0], ["Mn", "2d", "1/3", "2/3", 0.3671], ["O", "2d", "1/3", "2/3", 0.688], ["O", "6i", 0.1869, 0.8131, 0.2611]], "relaxed_in": "r²SCAN+rVV10", "starting_structure": "a guess, made by putting other elements into another crystal's structure, and relaxing or resizing it with learned potentials"}, "values": {"plasma_frequency_eV": 0.87, "rms_fermi_velocity_1e5_m_per_s": 0.93, "resistivity_times_mean_free_path_1e-16_ohm_m2": 90.1, "spin_polarisation_of_current_percent": 100}, "ground_state": {"method": "r²SCAN+rVV10", "program": "dft", "energy_above_hull_meV_per_atom": 207, "magnetic_order": "ferromagnetic"}, "notes_on_the_results": {"notes": ["The resistivity times λ is 97.6 × 10⁻¹⁶ Ω m² in the ab plane and 78.1 along c, with a harmonic mean of 90.1.", "The mean plasma frequency is 0.87 eV for the majority spin and 0.01 eV for the minority spin, which add in squares. In these sums the two spins have 0.47 and 0.00 states per eV and atom. With one relaxation time, the current's spin polarisation is 100%, in favour of the majority spin.", "r²SCAN+rVV10 puts europium's filled 4f states too high, so the real crystal may be a semiconductor, with no Fermi surface.", "The remaining notes are on the crystal's structure and ground state.", "The crystal's relaxation moved far from the starting structure.", "Its Eu has a moment of about 6 μB, which marks it as trivalent, or nearly so. The real trivalent ion has no moment in its ground state, since its orbital moment, which is left out here, cancels its spin. r²SCAN+rVV10 also puts its one empty majority-spin 4f level at or just above the Fermi level, which closes any real gap or makes it far too narrow.", "r²SCAN puts europium's filled 4f states too high, which often closes a gap, and then makes its magnetic order unreliable. In that functional the crystal's electrons nearly fill whole bands, so the real one may well be a semiconductor.", "r²SCAN+rVV10 can choose the wrong magnetic order in a metal."]}, "run_times": {"this_property": ["r²SCAN+rVV10 single point with band energies, 5 runs (11 atoms, 640 k-points, spin-polarised): from 12 s (bands at 162 k-points) to 26 s (bands at 320 k-points) on 16 vCPUs, summing to 83 s.", "BoltzTraP2, band interpolation and Boltzmann transport, 3 runs (11 atoms, 9 bands): from 5 s (69 irreducible k-points) to 7 s (441 irreducible k-points) on 4 vCPUs (AMD EPYC), summing to 17 s.", "Together these used 23 vCPU-minutes."]}}